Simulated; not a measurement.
{"formula": "Pd3Bi2Sb", "space_group": "Cmcm", "property": "optical response and colour of a metal", "method": {"name": "r²SCAN", "program": "dft", "known_error": "In our tests on 21 metals, its reflectance near 633 nm missed the measured one by 4 percentage points in the median, but by 19 to 28 in copper, TiN and AuAl₂, and in an earlier test by 38 in VN."}, "notes": ["The spectrum is that of independent particles, without local fields or spin–orbit coupling. The free electrons' damping isn't calculated, but taken as 0.1 eV. The transitions between bands are smeared by 0.1 eV, and their lifetimes, which would smooth peaks and dips, are left out.", "A reflectance is a flat surface's at normal incidence, and the colour is that of its mirror reflection in daylight. They and ε are means over polarisations. The film is free-standing and has that mean ε, and the sunlight is AM1.5G. The sphere is far smaller than the wavelength, and a value for a range is a mean over photon energy.", "The lowest plasmon is taken as the first energy at which ε₁ rises through zero with an ε₂ under 2, or under 5 if that zero is sharp. The strongest peak of energy loss can lie far higher. Over 8 eV ε₁ often grazes zero, so the plasmon can be many eV wide, and another zero could have counted. Its energy hasn't been tested against measurement."], "structure": {"cell": {"a": 12.512, "b": 7.335, "c": 5.737}, "sites": [["Pd", "4a", 0, 0, 0], ["Pd", "8e", 0.3479, 0, 0], ["Bi", "8g", 0.1724, 0.1645, 0.25], ["Sb", "4c", 0, 0.6806, 0.25]], "relaxed_in": "r²SCAN", "starting_structure": "a calculated one from the Alexandria database"}, "values": {"unscreened_plasma_energy_of_free_electrons_eV": 5.86, "least_unscreened_plasma_energy_over_polarisations_eV": 5.79, "polarisation_of_plasmon_and_onset": "none, as they are those of the mean ε", "lowest_plasmon_eV": 13.86, "interband_onset_eV": null, "reflectance_percent": {"450 nm": 59, "550 nm": 68, "633 nm": 76, "650 nm": 76}, "permittivity_at_633_nm": {"ε1": -17, "ε2": 14}, "interband_ε2": {"0.5 eV": 91, "0.75 eV": 64, "1 eV": 53, "1.25 eV": 39, "1.5 eV": 25, "2 eV": 13, "3 eV": 9.1, "5 eV": 5.5}, "plasmonic_quality_−ε1/ε2_at_633_nm": 1.2, "colour_CIELAB": {"L*": 86, "a*": 2, "b*": 9, "C*": 9}, "sunlight_absorbed_by_an_opaque_piece_percent": 26, "daylight_through_a_10_nm_film_percent": 30, "width_of_hyperbolic_range_eV": 0.0, "absorption_of_a_small_sphere_in_water_um2_per_um3": {"400 to 700 nm": 20, "700 to 1350 nm": 2.7}, "mean_interband_ε2_from_800_to_2500_nm": 51}, "ground_state": {"method": "r²SCAN", "program": "dft", "energy_above_hull_meV_per_atom": 0, "magnetic_order": "none"}, "notes_on_the_results": {"notes": ["The free electrons' plasma energy is 5.86 eV (5.8 along a, 5.9 along b and 5.9 along c). With the transitions between bands, the lowest plasmon lies at 13.86 eV, where the mean ε₁ rises through zero and ε₂, with the free electrons' part, is 1.4.", "The mean ε₂ of the transitions between bands is already over 1 at 0.3 eV, the lowest energy that is looked at, so no onset is given. A clear window, in which it stays under 1 just above the plasmon, is looked for only where the plasmon lies under 5 eV.", "At 633 nm, depending on the polarisation, it reflects 78% along a, 78% along b and 71% along c, a contrast of 6 points by the unrounded values.", "The absorption of a small sphere of it in water has no strong, clear peak between 0.5 and 5 eV, but rises to 85 μm² per μm³ by 5 eV. The sphere's plasmon needs ε₁ near −3.5 and a small ε₂."]}, "run_times": {"this_property": ["r²SCAN single point with independent-particle optics (12 atoms, 252 k-points, 63-point k-mesh for the optics, 206 bands, k·p interpolation between the k-points): 3.5 min on 4 vCPUs (AMD EPYC)."]}}